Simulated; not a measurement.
{"formula": "MgPtF6", "space_group": "C2/m", "property": "electric field gradients and quadrupole couplings", "method": {"name": "r²SCAN+rVV10", "program": "dft", "known_error": "In our tests on 74 crystals, 83 quadrupole couplings of various elements lay typically 10% from the measured ones, and within 25% four times in five, though small ones can be far off."}, "notes": ["The gradients are for atoms at rest. Vzz is the tensor's principal value of largest size. A coupling is the size of eQVzz/h, for the isotope's tabulated quadrupole moment Q (Stone, IAEA, INDC(NDS)-0833, 2021). A site's number counts its element's sites in the structure's order.", "Spin–orbit coupling is left out, which can move the gradients at and beside Pt. In our tests it moved some heavy elements' by next to nothing, and Bi's in Bi₂Se₃ by over half.", "The remaining notes are on the crystal's structure and ground state.", "In our tests on compounds of Rh, Ir, Pd, Pt or Au with oxygen or a halogen, the gap in r²SCAN+rVV10 was typically 30 to 50% narrower than HSE06's, which may itself be too wide."], "caution": "Some of these results are doubtful; see the notes after them.", "values": {"sites": {"Mg": {"Vzz_1e21_V_per_m2": 1.01, "asymmetry": 0.89, "Vzz_axis": "along b", "isotope": "25Mg", "quadrupole_coupling_size_MHz": 4.88, "highest_NQR_line_MHz": 1.31}, "Pt": {"Vzz_1e21_V_per_m2": null}, "F1": {"Vzz_1e21_V_per_m2": 23.2, "asymmetry": 0.03}, "F2": {"Vzz_1e21_V_per_m2": 20.9, "asymmetry": 0.25}}}, "structure": {"cell": {"a": 4.947, "b": 8.172, "c": 4.953, "beta": 103.25}, "sites": [["Mg", "2a", 0, 0, 0], ["Pt", "2d", 0, 0.5, 0.5], ["F", "4i", 0.2455, 0, 0.7429], ["F", "8j", 0.2391, 0.3472, 0.7475]], "relaxed_in": "r²SCAN+rVV10", "starting_structure": "a calculated one from the Alexandria database"}, "ground_state": {"method": "r²SCAN+rVV10", "program": "dft", "energy_above_hull_meV_per_atom": 51, "magnetic_order": "none"}, "notes_on_the_results": {"notes": ["In 10²¹ V/m², Vzz comes out as +5.06 (asymmetry 0.10) at Pt. That isn't given as a value, since it's what is left of large parts that cancel, on which our codes have disagreed.", "Where the asymmetry is near 1, Vzz's sign and axis say little.", "The remaining notes are on the crystal's structure and ground state.", "The crystal lies 51 meV per atom above another structure of this formula, one built by analogy with a form of MgPdF₆, in space group R-3."]}, "run_times": {"this_property": ["r²SCAN+rVV10 single point with electric field gradients (8 atoms, 378 k-points): 15 s on 4 vCPUs (AMD EPYC)."]}}